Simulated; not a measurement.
{"formula": "BiV3O9", "space_group": "C222_1", "property": "band gap", "method": {"name": "HSE06, without phonons or spin–orbit coupling, but for the values that name the coupling", "program": "dft", "known_error": "In our tests on 25 oxides of early transition metals to which it gave 2 to 4 eV, HSE06 missed the measured gap, mostly an edge of absorption, by 0.4 eV on average, and was usually too wide."}, "notes": ["HSE06's band edges were sought on its k-mesh, at points where the ground state's bands lie at or near their edges, and where its own levels pointed to a narrower gap. So a place that symmetry doesn't fix is usually taken from those bands, and is only rough.", "The change that spin–orbit coupling makes to the gap is from HSE06 made self-consistent with it.", "Coordinates of k are in the reciprocal axes of the conventional cell."], "structure": {"cell": {"a": 8.997, "b": 11.779, "c": 7.521}, "sites": [["Bi", "4a", 0.1235, 0, 0], ["V", "4a", 0.7429, 0, 0], ["V", "8c", 0.0279, 0.3239, 0.468], ["O", "4b", 0, 0.3719, 0.25], ["O", "8c", 0.0147, 0.186, 0.4767], ["O", "8c", 0.1265, 0.3884, 0.9262], ["O", "8c", 0.1513, 0.0259, 0.6783], ["O", "8c", 0.1939, 0.3729, 0.5366]], "relaxed_in": "r²SCAN", "starting_structure": "a calculated one from the Alexandria database"}, "values": {"band_gap_eV": 4.0, "gap_type": "indirect", "valence_top_at": "near k = (0, 0.67, 0)", "conduction_bottom_at": "zone-boundary point k = (0, 1, 0.5)", "least_direct_gap_eV": 4.07, "least_direct_gap_at": "zone-boundary point k = (0, 1, 0)", "band_gap_with_spin_orbit_eV": 3.81, "least_direct_gap_with_spin_orbit_eV": 3.87}, "ground_state": {"method": "r²SCAN", "program": "dft", "energy_above_hull_meV_per_atom": 44, "band_gap_eV": 2.87, "band_gap_with_spin_orbit_eV": 2.74, "magnetic_order": "none"}, "run_times": {"this_property": ["HSE06 single point with band energies, 2 runs (26 atoms, 3×3×3 k-mesh, bands at 4 k-points): 54 to 59 s each on 16 vCPUs (AMD EPYC).", "HSE06+SOC single point with band energies (26 atoms, 3×3×3 k-mesh, bands at 4 k-points): 8.1 min on 16 vCPUs (AMD EPYC).", "Together these used 2.7 vCPU-hours."]}}